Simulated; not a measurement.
{"formula": "C7H8N2", "space_group": "I-4", "property": "spin–orbit splittings at the band edges", "method": {"name": "r²SCAN with spin–orbit coupling", "program": "dft", "known_error": "In our tests on 11 semiconductors with no atom heavier than tellurium, r²SCAN's split-off energies were typically 5% under the measured ones (in Carrier and Wei, arXiv:cond-mat/0403409), while its gaps are usually too narrow, and its spin splittings have had only one test against measurement (Sakano et al., arXiv:1205.3005)."}, "notes": ["The bands, and so the gap, were made self-consistent with spin–orbit coupling, with no atom moved.", "Coordinates of k are in the reciprocal axes of the conventional cell.", "The remaining notes are on the crystal's structure and ground state.", "In a crystal of molecules, the gap in r²SCAN+rVV10 was typically 35 to 45% narrower than by G₀W₀ in our tests."], "structure": {"cell": {"a": 15.231, "c": 5.197}, "sites": [["C", "8g", 0.0868, 0.2102, 0.1549], ["C", "8g", 0.0817, 0.8567, 0.6305], ["C", "8g", 0.0975, 0.1198, 0.1665], ["C", "8g", 0.1151, 0.3608, 0.3213], ["C", "8g", 0.1221, 0.264, 0.3464], ["C", "8g", 0.1348, 0.8221, 0.4378], ["C", "8g", 0.1674, 0.2254, 0.5513], ["H", "8g", 0.0111, 0.848, 0.6212], ["H", "8g", 0.0241, 0.6247, 0.9813], ["H", "8g", 0.0396, 0.596, 0.3949], ["H", "8g", 0.0518, 0.24, -0.004], ["H", "8g", 0.0711, 0.0791, 0.0139], ["H", "8g", 0.1166, 0.6269, 0.7837], ["H", "8g", 0.1057, 0.7865, 0.2789], ["H", "8g", 0.1966, 0.266, 0.6999], ["N", "8g", 0.0909, 0.6283, 0.965], ["N", "8g", 0.0986, 0.3935, 0.0944]], "relaxed_in": "r²SCAN+rVV10", "starting_structure": "a measured one from the Crystallography Open Database"}, "values": {"r²SCAN_gap_without_the_coupling_eV": 3.73, "r²SCAN_gap_with_the_coupling_eV": 3.73, "valence_top_at": "near k = (1, 0, 0.11)", "conduction_bottom_at": "near k = (0.99, 0.01, 0.42)", "valence_spin_splitting_meV": 0, "conduction_spin_splitting_meV": 0}, "ground_state": {"method": "r²SCAN+rVV10", "program": "dft", "energy_above_hull_meV_per_atom": 145, "magnetic_order": "none"}, "notes_on_the_results": {"notes": ["Without the coupling, neither edge is a threefold level that lies clear of the other bands, so no split-off energy is given.", "Spins at the valence edge: the band's two branches lie within 1 meV of each other. The edge lies 0.134 Å⁻¹ from the zone-boundary point k = (1, 0, 0), where time reversal makes them meet, and 4.6 meV higher than the band there. That is more than the splitting, so the edge has been moved by something else, and no linear coefficient describes it.", "Spins at the conduction edge: the band's two branches lie within 1 meV of each other. The edge is a valley away from the k-points at which time reversal makes them meet, so it has no linear coefficient.", "The remaining notes are on the crystal's structure and ground state.", "Its volume ends 8% smaller than in the measured structure from which it began. The calculation leaves out thermal and zero-point expansion."]}, "run_times": {"this_property": ["r²SCAN single point, 2 runs (68 atoms): 10 s (24 k-points) and 18 s (81 k-points) on 16 vCPUs (Intel Xeon).", "r²SCAN single point with band energies, 2 runs (68 atoms, 24 k-points): 19 s (bands at 24 k-points) and 21 s (bands at 26 k-points) on 16 vCPUs (Intel Xeon).", "r²SCAN+SOC single point with band energies (68 atoms, 24 k-points, with a search for the band edges over many further k-points): 2.1 min on 16 vCPUs (Intel Xeon).", "Together these used 51 vCPU-minutes."]}}